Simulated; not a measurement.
{"formula": "C6H4BaN2O5", "space_group": "P-1", "property": "spin–orbit splittings at the band edges", "method": {"name": "r²SCAN with spin–orbit coupling", "program": "dft", "known_error": "In our tests on 11 semiconductors with no atom heavier than tellurium, r²SCAN's split-off energies were typically 5% under the measured ones (in Carrier and Wei, arXiv:cond-mat/0403409), while its gaps are usually too narrow, and its spin splittings have had only one test against measurement (Sakano et al., arXiv:1205.3005)."}, "notes": ["The bands, and so the gap, were made self-consistent with spin–orbit coupling, with no atom moved.", "The crystal has an inversion, which with time reversal keeps every level twofold, so no band's spins are split.", "Coordinates of k are in the reciprocal axes of the conventional cell.", "The remaining notes are on the crystal's structure and ground state.", "The gap in r²SCAN+rVV10 is typically 20 to 30% too narrow, by our tests."], "structure": {"cell": {"a": 5.577, "b": 7.897, "c": 9.776, "alpha": 94.11, "beta": 106.26, "gamma": 97.04}, "sites": [["Ba", "2i", 0.1803, 0.2837, 0.4484], ["C", "2i", 0.0648, 0.2348, 0.9089], ["C", "2i", 0.1131, 0.1956, 0.0491], ["C", "2i", 0.1407, 0.6814, 0.1468], ["C", "2i", 0.1881, 0.616, 0.2911], ["C", "2i", 0.229, 0.6893, 0.9215], ["C", "2i", 0.2947, 0.6479, 0.0614], ["O", "2i", 0.0087, 0.6001, 0.3464], ["O", "2i", 0.2235, 0.0152, 0.6297], ["O", "2i", 0.3722, 0.7736, 0.6352], ["O", "2i", 0.3791, 0.9886, 0.3518], ["O", "2i", 0.3986, 0.5679, 0.3446], ["N", "2i", 0.0261, 0.7639, 0.8651], ["N", "2i", 0.4069, 0.9346, 0.6383], ["H", "2i", 0.1839, 0.2016, 0.8437], ["H", "2i", 0.2718, 0.1303, 0.0962], ["H", "2i", 0.3378, 0.6576, 0.8495], ["H", "2i", 0.4579, 0.5853, 0.1033]], "relaxed_in": "r²SCAN+rVV10", "starting_structure": "a measured one from the Crystallography Open Database"}, "values": {"r²SCAN_gap_without_the_coupling_eV": 3.69, "r²SCAN_gap_with_the_coupling_eV": 3.69, "valence_top_at": "zone-boundary point k = (−0.5, 0.5, 0.5)", "conduction_bottom_at": "near k = (−0.46, 0.25, 0.12)", "valence_spin_splitting_meV": 0, "valence_spin_splitting_coefficient_α_eV_Å": 0, "conduction_spin_splitting_meV": 0, "conduction_spin_splitting_coefficient_α_eV_Å": 0}, "ground_state": {"method": "r²SCAN+rVV10", "program": "dft", "energy_above_hull_meV_per_atom": 395, "magnetic_order": "none"}, "notes_on_the_results": {"notes": ["Without the coupling, neither edge is a threefold level that lies clear of the other bands, so no split-off energy is given."]}, "run_times": {"this_property": ["r²SCAN single point, 2 runs (36 atoms): 8 s (24 k-points) and 19 s (108 k-points) on 16 vCPUs (AMD EPYC).", "r²SCAN single point with band energies, 3 runs (36 atoms, 24 k-points): from 10 s (bands at 15 k-points) to 19 s (bands at 63 k-points) on 16 vCPUs (AMD EPYC), summing to 47 s.", "r²SCAN+SOC single point with band energies (36 atoms, 24 k-points, with a search for the band edges over many further k-points): 48 s on 16 vCPUs (AMD EPYC).", "Together these used 33 vCPU-minutes."]}}